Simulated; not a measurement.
{"formula": "CuSnAs", "space_group": "P3m1", "property": "orbital make-up of the electronic states", "method": {"name": "r²SCAN, with Löwdin's projections of the states", "program": "our DFT code", "known_error": "In our tests on 61 crystals, our DFT code and VASP agreed within 0.05 eV on a centre and 1 point on a share nine times in ten, but another choice of orbitals often changes a share by 10 to 60% of itself, and typically moves a centre by 0.1 eV, or by 0.3 for an early metal's d and 0.7 for a metal's p."}, "notes": ["Our DFT code projects the states on free atoms' orbitals, made orthogonal by Löwdin's method, and our own script averages over energy, so counts and shares are approximate.", "A shell's centre is the mean energy of the middle 80% of its filled states, over all its element's atoms, and its marks are the means around their 10% and 90% points. Its count includes its share of the bonds, so a formally empty shell has one too.", "Energies are from the Fermi level, and states are counted down to −12 eV, or −17 for Sn 5s, Sn 5p, As 4s and As 4p. A shell may have gaps between its marks, so its centre is a mean and needn't be a level. Weight in a distant band can pull a mark far out, and the centre too.", "Densities of states are of both spins, and are converged to about 5%, except beside narrow peaks and in dips. Those at the Fermi level are averaged over about 0.1 eV, so beside a steep edge they take in its tail.", "The rest of the states lies in shells that aren't named, such as most elements' outer s, or in no orbital, as between the atoms. Most metals' empty p shells aren't projected on, so their neighbours' counts and shares take in part of that weight.", "These states are calculated without spin–orbit coupling, which would split Sn 5p.", "The remaining notes are on the crystal's structure and ground state.", "r²SCAN puts grey tin, the reference for Sn, about 0.1 eV per atom too far below white tin, the metal (against the real difference in Mehl et al., arXiv:2010.07168). So a metal's formation energy can be about 0.1 eV too high for each Sn atom, as our fit to measured intermetallics also finds, with a wide scatter. That changes its energy above the hull only where elemental Sn is a competing phase."], "structure": {"cell": {"a": 4.047, "c": 4.443}, "sites": [["Cu", "1a", 0, 0, 0], ["Sn", "1b", "1/3", "2/3", 0.3425], ["As", "1c", "2/3", "1/3", 0.8859]], "relaxed_in": "r²SCAN", "starting_structure": "a calculated one from the Alexandria database"}, "values": {"filled_shells": {"Cu 3d": {"electrons_per_atom": 9.7, "centre_eV": -3.55, "lower_mark_eV": -4.6, "upper_mark_eV": -2.4}, "Sn 5s": {"electrons_per_atom": 1.8, "centre_eV": -6.38, "lower_mark_eV": -9.0, "upper_mark_eV": -1.5}, "Sn 5p": {"electrons_per_atom": 2.1, "centre_eV": -3.45, "lower_mark_eV": null, "upper_mark_eV": -0.9}, "As 4s": {"electrons_per_atom": 1.7, "centre_eV": -11.06, "lower_mark_eV": -12.5, "upper_mark_eV": -4.8}, "As 4p": {"electrons_per_atom": 3.8, "centre_eV": -3.36, "lower_mark_eV": -6.9, "upper_mark_eV": -0.8}}, "states_at_the_fermi_level_per_eV_per_atom": 0.23, "mean_states_per_eV_per_atom_in_ranges_from_the_fermi_level": {"−1.5 to 0 eV": 0.42, "−0.3 to 0 eV": 0.24, "0 to 0.3 eV": 0.23, "0 to 1.5 eV": 0.34}, "shares_at_the_fermi_level_percent": {"As 4p": 48, "Sn 5p": 26, "Cu 3d": 12, "Sn 5s": 7, "As 4s": 1, "the rest": 7}, "states_at_the_fermi_level_per_eV_per_atom_of_its_element": {"Cu 3d": 0.082, "Sn 5s": 0.045, "Sn 5p": 0.18, "As 4s": 0.006, "As 4p": 0.33}}, "ground_state": {"method": "r²SCAN", "program": "our DFT code", "energy_above_hull_meV_per_atom": 153, "magnetic_order": "none"}, "notes_on_the_results": {"notes": ["Part of Sn 5p lies far down, among the s bands, which pull its lower mark down to −9.3 eV, so that isn't given as a value.", "Within 1.5 eV of the Fermi level the density of states, per eV and atom and averaged over about 0.1 eV, is highest (0.59) at −1.25 eV. Within 1.5 eV of the Fermi level it is lowest (0.22) at +0.10 eV."]}, "run_times": {"this_property": ["Our DFT code, r²SCAN single point with density of states (3 atoms, 800 k-points, 5,415-point k-mesh for the density of states): 36 s on 4 vCPUs (AMD EPYC)."]}}